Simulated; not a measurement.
{"material": "amorphous SiO₂/largely crystalline HfO₂ with an oxide layer of 75% Te and 25% Zr", "family": "dipole layers between amorphous silica and largely crystalline hafnia", "design": {"dopant": "Te", "codopant": "Zr", "share": 25}, "added_cations_1e14_per_cm2": {"Te": 5.44, "Zr": 1.81}, "method": "Learned potentials made this structure. NEP89 quenched the two films, and PET-MAD relaxed them, and then, with every mass set to 25 u, melted the middle of the stack at 5000 K, held it at 3200 K for 4.5 ps, cooled it to 1400 K in 9 ps and then to 100 K, and relaxed it. r²SCAN at 500 eV (PAW, Γ point, dipole correction) then relaxed it for up to 12 steps, towards 0.12 eV/Å. Atoms tagged 0 stayed where the potentials put them, and those tagged 2 moved as one body. The undoped stacks' and crystalline oxides' values were calculated beforehand in the DFT code, with the same PAW files. A threshold shift is the vacuum step of a blank, which is the same stack with a layer of HfO₂, less this stack's.", "check_against_measurements": "This method missed its check: for six elements, differences between mean shifts were 0.32 V off, where 0.25 was allowed and predicting no change gives 0.44. That supports a large change's direction, and not its size. The other quantities are unchecked. No measured shift was compared for Te. No measured shift was compared for Zr.", "limits": "There is no silicon channel, gate metal or fixed charge, and the layer was put at the interface by hand. The potentials have no explicit long-range electrostatics. PET-MAD's energies favour large dipoles more than r²SCAN's do, so it probably exaggerates differences between layers. The slab's free faces can set its gap. The melt's height is fixed by an assumed volume for each oxide, which the added thickness mostly repeats.", "note": "This is one small glass. Its step scatters from glass to glass by 0.6 to 1.2 V, depending on the layer, so only the mean of many is a prediction. A state's shares are as the DFT code divides it among the atoms, and another division would give other shares.", "zero_of_the_shifts": "The blank only adds HfO₂ to HfO₂, which should shift nothing, yet its vacuum step lies 0.26 ± 0.05 V from that of the stack with no layer, for an unknown cause. So the zero of these shifts is unsure by about that much, and those from the blank were mostly more negative than the measured ones.", "threshold_shift_of_all_cells_V": {"mean": -0.697, "standard_error": 0.067, "cells": 126, "mean_from_the_stack_with_no_layer": -0.439}, "r2SCAN": {"vacuum_step_hafnia_less_silica_eV": 0.165, "slab_gap_eV": 2.74, "highest_filled_state_shares": {"O": 0.95, "Si": 0.0, "Hf": 0.05, "Zr": 0.0, "Te": 0.0}, "lowest_empty_state_shares": {"O": 0.42, "Si": 0.0, "Hf": 0.02, "Zr": 0.1, "Te": 0.46}, "threshold_shift_V": -1.219, "largest_force_left_eV_per_angstrom": 0.051, "dopants": {"Te": {"effective_coordination_number": 3.13, "oxygen_bond_angstrom": 1.903, "share_of_its_oxygens_on_Si": 0.06, "share_of_its_oxygens_on_Hf": 0.38}, "Zr": {"effective_coordination_number": 5.25, "oxygen_bond_angstrom": 2.086, "share_of_its_oxygens_on_Si": 0.27, "share_of_its_oxygens_on_Hf": 0.18}}, "Si_O_Si_bridges": 46, "oxygens_on_one_Si": 4, "O_O_bonds": 0}, "structure_from_the_learned_potentials": {"cell_angstrom": [10.5, 10.5, 30.0], "elements": "O Si O O O Si Si Si Si O O Si O O Si O O Si O O O Si O O O O O Si Si Si O O O O O Si O Si O Si O O O Si Si O O O Si Si O O Si O Si O O O O O O Si O O Si O O O O O O Si Hf O O Hf O Hf O Hf O O Hf O Hf O O O O O Hf Hf Hf O O Hf O O O Hf O Hf O Hf O O O O Hf Hf Hf Hf O Hf O O O Hf O O O O O Hf O Hf O O O O Hf O O O O Hf O O O O O Hf O O O O Zr Te O O O O O O O O O Te Te O Te O O O Te O Zr Te", "tags": "000101101000011110101101111000110100010111000001100111101000011001010111222211211122221111112221221122221111221112222112212122111112211121222211111111111111111111111111", "positions_angstrom": [[9.705, 2.914, 5.333], [5.353, 4.503, 6.744], [2.316, 9.972, 5.858], [6.144, 3.574, 10.6], [0.91, 6.389, 7.674], [9.159, 6.242, 11.948], [6.7, 9.578, 11.057], [0.956, 6.766, 6.074], [1.541, 7.166, 11.677], [6.154, 0.969, 7.939], [7.594, 1.298, 5.771], [10.492, 2.656, 8.483], [0.578, 3.699, 7.388], [7.461, 8.693, 9.957], [4.837, 2.65, 10.943], [1.504, 7.29, 10.057], [1.875, 10.227, 10.486], [9.18, 1.547, 6.11], [5.49, 10.219, 10.191], [6.654, 5.392, 6.364], [1.089, 3.667, 11.739], [1.704, 10.047, 12.114], [1.204, 1.643, 8.861], [8.626, 3.806, 15.114], [7.528, 8.9, 14.472], [5.19, 1.719, 12.191], [9.147, 4.621, 12.055], [7.882, 5.614, 7.37], [3.874, 9.891, 6.394], [2.011, 6.292, 8.859], [0.105, 6.823, 12.362], [6.385, 6.21, 10.044], [5.508, 2.968, 6.227], [2.497, 5.884, 11.96], [10.183, 0.298, 5.76], [0.75, 9.684, 6.323], [4.953, 0.424, 5.692], [7.654, 7.167, 9.613], [9.308, 1.839, 7.708], [2.351, 4.482, 11.138], [9.861, 0.182, 9.993], [3.671, 3.652, 11.451], [0.666, 5.363, 5.251], [6.073, 1.426, 6.374], [3.725, 6.947, 6.557], [9.153, 5.271, 6.525], [5.13, 4.514, 8.365], [2.184, 4.834, 9.562], [10.018, 3.428, 11.385], [10.303, 4.247, 6.067], [4.221, 5.457, 6.099], [9.911, 3.414, 9.778], [0.843, 0.115, 9.292], [7.87, 0.023, 11.702], [6.314, 4.686, 9.455], [3.804, 10.355, 7.958], [9.476, 2.031, 11.957], [2.442, 7.147, 5.621], [4.506, 8.368, 6.32], [0.769, 9.697, 7.956], [0.193, 8.203, 5.857], [6.776, 7.773, 13.493], [6.131, 8.636, 12.256], [7.91, 7.113, 8.02], [4.909, 0.551, 8.908], [2.086, 8.485, 12.4], [7.689, 4.542, 8.591], [4.307, 1.88, 9.625], [3.37, 6.848, 8.153], [2.667, 0.464, 13.011], [8.955, 6.629, 10.402], [9.424, 0.461, 11.533], [0.895, 6.505, 24.31], [0.886, 2.503, 22.742], [0.895, 5.028, 22.926], [4.393, 1.251, 24.323], [4.403, 0.768, 19.017], [2.62, 10.03, 19.304], [2.644, 5.354, 24.742], [0.86, 2.117, 20.587], [4.844, 5.957, 18.379], [9.542, 8.906, 21.077], [6.142, 3.914, 23.216], [6.145, 0.103, 24.749], [0.891, 1.248, 24.322], [7.891, 10.282, 22.928], [7.854, 3.572, 19.136], [2.944, 6.343, 20.574], [5.995, 4.394, 15.952], [2.194, 9.576, 17.196], [6.27, 4.831, 19.492], [4.367, 2.153, 20.583], [7.893, 6.504, 24.313], [4.389, 7.752, 22.735], [0.893, 10.283, 22.921], [9.577, 4.886, 19.454], [2.642, 2.545, 24.697], [7.888, 2.504, 22.737], [0.171, 3.13, 18.885], [9.603, 10.075, 19.357], [6.145, 7.794, 24.69], [7.892, 1.253, 24.321], [4.394, 10.279, 22.934], [2.643, 3.912, 23.221], [0.91, 0.693, 19.09], [9.649, 3.642, 21.098], [2.538, 3.619, 20.81], [0.836, 8.665, 19.234], [6.142, 9.166, 23.218], [9.642, 9.169, 23.207], [6.145, 10.144, 19.471], [2.942, 4.847, 19.178], [9.624, 1.072, 20.854], [4.393, 6.499, 24.318], [2.636, 7.797, 24.688], [9.635, 2.548, 24.699], [7.888, 7.754, 22.728], [1.006, 7.304, 20.605], [2.679, 8.85, 21.06], [9.644, 5.359, 24.74], [4.392, 5.028, 22.927], [9.676, 6.382, 20.869], [9.643, 7.799, 24.678], [4.49, 7.593, 20.646], [4.389, 2.5, 22.737], [2.641, 9.165, 23.213], [4.582, 3.589, 19.189], [8.013, 6.85, 12.911], [0.999, 5.673, 19.247], [6.165, 8.924, 21.111], [7.938, 7.507, 20.598], [9.644, 0.104, 24.738], [6.143, 5.353, 24.741], [9.946, 4.75, 17.193], [3.552, 2.821, 14.886], [7.898, 2.194, 20.604], [2.638, 0.102, 24.741], [6.317, 1.89, 14.719], [7.892, 5.031, 22.925], [0.895, 7.753, 22.724], [6.14, 2.545, 24.692], [9.641, 3.916, 23.222], [6.191, 3.623, 21.138], [5.869, 8.38, 16.772], [6.11, 6.361, 20.828], [7.816, 8.829, 19.111], [5.582, 6.351, 16.38], [2.926, 4.616, 14.615], [4.989, 10.114, 14.872], [3.599, 5.757, 15.93], [7.778, 6.422, 16.308], [2.639, 1.057, 20.823], [4.449, 8.815, 19.12], [1.16, 4.32, 15.228], [6.123, 1.092, 20.898], [9.741, 9.95, 17.215], [2.328, 3.733, 17.563], [6.579, 9.831, 15.856], [6.877, 3.669, 14.448], [0.093, 7.306, 16.562], [0.657, 3.165, 16.988], [7.846, 0.792, 19.059], [7.923, 6.057, 19.094], [0.085, 10.236, 12.437], [0.63, 9.158, 16.245], [5.762, 6.887, 14.336], [4.334, 1.243, 13.905], [9.416, 5.872, 15.666]]}, "structure_after_r2SCAN": {"cell_angstrom": [10.5, 10.5, 30.0], "elements": "O Si O O O Si Si Si Si O O Si O O Si O O Si O O O Si O O O O O Si Si Si O O O O O Si O Si O Si O O O Si Si O O O Si Si O O Si O Si O O O O O O Si O O Si O O O O O O Si Hf O O Hf O Hf O Hf O O Hf O Hf O O O O O Hf Hf Hf O O Hf O O O Hf O Hf O Hf O O O O Hf Hf Hf Hf O Hf O O O Hf O O O O O Hf O Hf O O O O Hf O O O O Hf O O O O O Hf O O O O Zr Te O O O O O O O O O Te Te O Te O O O Te O Zr Te", "tags": "000101101000011110101101111000110100010111000001100111101000011001010111222211211122221111112221221122221111221112222112212122111112211121222211111111111111111111111111", "positions_angstrom": [[9.705, 2.914, 5.333], [5.353, 4.503, 6.744], [2.316, 9.972, 5.858], [6.151, 3.544, 10.587], [0.91, 6.389, 7.674], [9.141, 6.222, 11.939], [6.684, 9.555, 11.068], [0.956, 6.766, 6.074], [1.518, 7.145, 11.678], [6.154, 0.969, 7.939], [7.594, 1.298, 5.771], [10.492, 2.656, 8.483], [0.578, 3.699, 7.388], [7.456, 8.672, 9.975], [4.834, 2.633, 10.94], [1.495, 7.277, 10.058], [1.873, 10.222, 10.485], [9.18, 1.547, 6.11], [5.49, 10.2, 10.176], [6.654, 5.392, 6.364], [1.106, 3.599, 11.694], [1.699, 10.022, 12.113], [1.204, 1.643, 8.861], [8.584, 3.549, 14.972], [7.6, 8.871, 14.411], [5.179, 1.662, 12.156], [9.174, 4.602, 12.048], [7.882, 5.614, 7.37], [3.874, 9.891, 6.394], [2.011, 6.292, 8.859], [0.071, 6.843, 12.355], [6.381, 6.196, 10.042], [5.508, 2.968, 6.227], [2.451, 5.85, 11.966], [10.183, 0.298, 5.76], [0.75, 9.684, 6.323], [4.953, 0.424, 5.692], [7.653, 7.152, 9.616], [9.308, 1.839, 7.708], [2.35, 4.458, 11.126], [9.855, 0.173, 9.986], [3.694, 3.666, 11.431], [0.666, 5.363, 5.251], [6.073, 1.426, 6.374], [3.725, 6.947, 6.557], [9.153, 5.271, 6.525], [5.13, 4.514, 8.365], [2.186, 4.832, 9.55], [10.026, 3.4, 11.377], [10.303, 4.247, 6.067], [4.221, 5.457, 6.099], [9.897, 3.41, 9.768], [0.84, 0.113, 9.297], [7.862, 0.0, 11.702], [6.315, 4.672, 9.459], [3.804, 10.355, 7.958], [9.465, 2.01, 11.943], [2.442, 7.147, 5.621], [4.506, 8.368, 6.32], [0.769, 9.697, 7.956], [0.193, 8.203, 5.857], [6.775, 7.754, 13.506], [6.108, 8.615, 12.265], [7.91, 7.113, 8.02], [4.909, 0.551, 8.908], [2.082, 8.46, 12.389], [7.689, 4.542, 8.591], [4.303, 1.878, 9.611], [3.37, 6.848, 8.153], [2.666, 0.419, 13.019], [8.955, 6.594, 10.384], [9.416, 0.438, 11.53], [1.106, 5.673, 24.067], [1.097, 1.671, 22.499], [1.106, 4.196, 22.684], [4.604, 0.419, 24.08], [4.605, 0.032, 18.737], [2.83, 9.287, 19.098], [2.855, 4.523, 24.5], [1.044, 1.337, 20.343], [5.191, 5.48, 18.32], [9.835, 8.068, 20.83], [6.353, 3.082, 22.973], [6.356, -0.729, 24.506], [1.102, 0.416, 24.079], [8.102, 9.45, 22.685], [8.052, 2.798, 18.908], [3.119, 5.574, 20.389], [6.008, 4.313, 15.792], [2.428, 8.928, 16.948], [6.471, 4.072, 19.289], [4.6, 1.374, 20.31], [8.104, 5.672, 24.07], [4.6, 6.92, 22.492], [1.104, 9.451, 22.678], [9.758, 4.122, 19.265], [2.852, 1.713, 24.454], [8.099, 1.673, 22.494], [0.42, 2.44, 18.535], [9.812, 9.301, 19.118], [6.356, 6.962, 24.447], [8.103, 0.421, 24.078], [4.605, 9.447, 22.691], [2.854, 3.081, 22.978], [1.116, -0.047, 18.872], [9.885, 2.809, 20.832], [2.678, 2.832, 20.567], [1.044, 7.931, 18.945], [6.353, 8.334, 22.975], [9.853, 8.337, 22.964], [6.344, 9.305, 19.147], [3.041, 4.097, 19.052], [9.799, 0.266, 20.587], [4.604, 5.667, 24.075], [2.847, 6.965, 24.445], [9.846, 1.717, 24.456], [8.099, 6.922, 22.485], [1.159, 6.598, 20.372], [2.868, 8.064, 20.811], [9.855, 4.528, 24.498], [4.603, 4.196, 22.684], [9.865, 5.568, 20.687], [9.854, 6.968, 24.435], [4.718, 6.766, 20.384], [4.6, 1.669, 22.494], [2.852, 8.333, 22.97], [4.74, 2.925, 18.952], [7.959, 6.794, 12.866], [1.156, 4.966, 19.033], [6.361, 8.1, 20.826], [8.147, 6.707, 20.396], [9.855, -0.727, 24.495], [6.354, 4.521, 24.498], [10.039, 4.243, 16.994], [3.676, 2.802, 14.724], [8.066, 1.375, 20.344], [2.849, -0.729, 24.498], [6.341, 1.805, 14.632], [8.103, 4.2, 22.682], [1.106, 6.922, 22.481], [6.351, 1.714, 24.449], [9.852, 3.084, 22.979], [6.38, 2.782, 20.875], [6.222, 8.481, 16.886], [6.34, 5.524, 20.692], [8.083, 8.035, 18.917], [5.774, 6.248, 16.471], [3.111, 4.64, 14.658], [5.098, 10.038, 14.904], [3.708, 5.662, 16.093], [7.919, 6.171, 16.269], [2.865, 0.296, 20.591], [4.597, 8.037, 18.873], [1.326, 4.23, 15.101], [6.314, 0.266, 20.605], [9.967, 9.389, 16.967], [2.532, 3.231, 17.231], [6.761, 9.897, 15.79], [6.861, 3.569, 14.298], [0.278, 6.773, 16.484], [0.84, 2.757, 16.676], [8.022, 0.012, 18.755], [8.119, 5.288, 18.886], [0.081, 10.213, 12.425], [0.851, 8.579, 16.038], [5.792, 6.906, 14.422], [4.379, 1.143, 13.9], [9.514, 5.514, 15.581]]}, "run_times": ["melt and quench of 2 cells with the learned potential PET-MAD, 64 runs (168 atoms): 2,189 to 7,628 s each on 4 vCPUs (AMD EPYC, Intel Xeon).", "r²SCAN relaxation, 128 runs (168 atoms): 124 to 956 s each on 16 vCPUs (AMD EPYC, Intel Xeon).", "HSE06 single point, 3 runs (168 atoms): 392 to 545 s each on 16 vCPUs (AMD EPYC)."]}